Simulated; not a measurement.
{"formula": "Sc4BiSbN", "space_group": "Cmcm", "property": "magnetic moments under pressure", "method": {"name": "r²SCAN, from cells of slightly less and more volume with the shape and atoms relaxed, at 0 K", "program": "dft", "known_error": "In our tests of r²SCAN on three strongly magnetic metals, the net moment's fall with pressure was within 12% of the measured one in two of them, but three times too small in YFe₂, and in 29 crystals whose d ln m/d ln V was 1 or more, another meta-GGA found no magnetic order in half, and typically differed by a factor of two in the rest."}, "notes": ["The values leave out spin–orbit coupling."], "caution": "The crystal's structure or ground state is in some doubt; see the notes after the results.", "values": {"log_moment_slope_with_log_volume": 2.43, "hydrostatic_bulk_modulus_GPa": 85.9}, "structure": {"cell": {"a": 6.178, "b": 15.087, "c": 6.179}, "sites": [["Sc", "4c", 0, 0.0938, 0.25], ["Sc", "4c", 0, 0.4021, 0.25], ["Sc", "8d", 0.25, 0.25, 0], ["Bi", "4c", 0, 0.6013, 0.25], ["Sb", "4c", 0, 0.8947, 0.25], ["N", "4c", 0, 0.2493, 0.25]], "relaxed_in": "r²SCAN", "starting_structure": "a calculated one from the Alexandria database"}, "ground_state": {"method": "r²SCAN", "program": "dft", "energy_above_hull_meV_per_atom": 64, "magnetic_order": "ferromagnetic", "kind_of_order_is_decided_in_this_method": false}, "notes_on_the_results": {"notes": ["With 2% less and more volume (steps of 0.02 in ln V), and the shape and atoms relaxed, in the same magnetic order, the pressure changes by +1.80 and −1.64 GPa, which is a bulk modulus of 85.9 GPa. Each 1% of volume changes a by 0.34%, b by 0.31% and c by 0.35%.", "The integral of the spin density's size, which is 0.25 μB per atom, changes by −5.29% when squeezed and by +4.42% when stretched, so d ln m/d ln V is 2.43. The net moment changes by −0.084 and +0.069 μB per formula unit.", "The remaining notes are on the crystal's structure and ground state.", "The magnetic order is undecided, since the lowest states are too close to rank with confidence. DFT often gives a metal weak moments that the real one lacks, so this one's may not be real."]}, "run_times": {"this_property": ["r²SCAN relaxation in a fixed cell, 6 runs (14 atoms, 320 k-points, spin-polarised): from 34 s (2 steps) to 2.1 min (4 steps) on 16 vCPUs, summing to 8.8 min."]}}